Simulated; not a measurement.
{"formula": "LaI2F", "space_group": "P6_3/mmc", "property": "relaxed structure and formation energy", "method": {"name": "r²SCAN+rVV10", "program": "our DFT code", "known_error": "On layered crystals in our tests, it missed measured formation enthalpies by 0.08 eV per atom and volumes by 1.9% on average. Its competing phases and elements may have used any of our builds. Put on one zero, their energies agreed within 0.13 meV per atom in nine of ten, but about one magnetic run in fifty ended in another state."}, "notes": ["A learned potential took the relaxation's first steps, and DFT finished it. No distortion of lower symmetry was looked for, except any that an order of spins or orbitals brings, so the crystal may be unstable against one.", "The values with spin–orbit coupling rest on a further run, with no atom moved. All the others leave it out. In our tests on six compounds, our DFT code and VASP differed by 0.01 eV per atom on average in the coupling's effect on the formation energy.", "The hull is built from a list of measured and predicted phases of these elements, in the same method. Most of those were relaxed by a learned potential and then loosely by DFT, which in a few left the potential's cell as it was.", "The formation energy is relative to double hcp La, solid I₂ and F₂ molecules.", "The gap of a halide in r²SCAN+rVV10 is typically 25 to 35% too narrow, by our tests.", "With spin–orbit coupling a gap in r²SCAN+rVV10 is usually too narrow, so it needn't be nearer the real one than the gap without."], "structure": {"cell": {"a": 4.28, "c": 15.706}, "sites": [["La", "2b", 0, 0, 0.25], ["I", "4f", "1/3", "2/3", 0.6083], ["F", "2c", "1/3", "2/3", 0.25]], "relaxed_in": "r²SCAN+rVV10", "before_relaxation": {"source": "a calculated one, made by putting other elements into a structure from the Materials Project or the Crystallography Open Database and relaxing it with the learned potential PET-OMat", "space_group": "P6_3/mmc", "cell": {"a": 4.321, "c": 16.495}, "sites": [["La", "2b", 0, 0, 0.25], ["I", "4f", "1/3", "2/3", 0.615], ["F", "2c", "1/3", "2/3", 0.25]]}}, "values": {"formation_energy_eV_per_atom": -2.728, "energy_above_hull_meV_per_atom": 0, "cohesive_energy_eV_per_atom": 4.73, "band_gap_eV": 2.99, "gap_is_direct": true, "least_direct_gap_eV": 2.99, "density_g_per_cm3": 5.49, "volume_Å3_per_atom": 31.14, "magnetic_order": "none", "formation_energy_with_spin_orbit_eV_per_atom": -2.717, "band_gap_with_spin_orbit_eV": 2.66, "least_direct_gap_with_spin_orbit_eV": 2.66, "dimensions_of_bonding": 2, "is_polar": false, "nearest_neighbours_Å": {"La–F": 2.47, "La–I": 3.33}, "neighbours": {"La": "3 F at 2.47 Å and 6 I at 3.33 Å [LaF₃I₆ tricapped trigonal prism]", "I": "3 La at 3.33 Å", "F": "3 La at 2.47 Å"}, "lowest_mixture_of_other_formulas": [{"formula": "LaI3", "space_group": "Cmcm", "share_of_atoms": 0.5, "formation_energy_eV_per_atom": -1.773, "structure_is_from": "the Materials Project"}, {"formula": "LaIF2", "space_group": "R-3m", "share_of_atoms": 0.5, "formation_energy_eV_per_atom": -3.66, "structure_is_from": "our own calculations"}], "energy_above_that_mixture_meV_per_atom": -12}, "notes_on_the_results": {"notes": ["Through its 6 I and 3 F, La shares faces with 6 La.", "The strongest bonds, judged by their lengths, form layers, and the shortest contact between those is I–I at 4.20 Å.", "Another structure of this formula, one from Alexandria in space group R3m, lies 1 meV per atom above the crystal, which counts as a tie, and has nearly the same volume.", "No moments survive from a start with parallel spins.", "The band gap is direct, at Γ."]}, "run_times": {"relaxation_and_ground_state": ["Our DFT code, r²SCAN+rVV10 single point, 2 runs (8 atoms): 7 s (50 k-points) and 8 s (54 k-points, spin-polarised) on 4 vCPUs (AMD EPYC).", "Our DFT code, r²SCAN+rVV10 relaxation (8 atoms, 54 k-points, 6 steps): 14 s on 4 vCPUs (Intel Xeon 6975P-C).", "Our DFT code, r²SCAN+rVV10 relaxation (8 atoms, 243 k-points, 2 steps): 7 s on 16 vCPUs (AMD EPYC).", "Our DFT code, r²SCAN+rVV10 single point with band energies, 2 runs (8 atoms, 54 k-points): 8 s (bands at 3 k-points) and 13 s (bands at 46 k-points) on 4 vCPUs (AMD EPYC).", "Our DFT code, r²SCAN+rVV10+SOC single point with band energies, 2 runs (8 atoms, 50 k-points): 10 s (with a search for the band edges over many further k-points) and 17 s (bands at 8 k-points) on 4 vCPUs.", "Together these used 7.0 vCPU-minutes."]}}